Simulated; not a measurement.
{"material": "Ir(001) on VN(001) (rock salt structure)", "family": "metal films on conducting carbides and nitrides", "design": {"metal": "Ir(001)", "substrate": "VN(001)"}, "interface": "Ir(001) on VN(001) (rock salt structure)", "metal_structure": "fcc", "model": "A clean film on a clean face, at 0 K. It is strained to a common cell with at least six of its atoms to a layer, and never to a smaller one or a multiple of that, even where the two lattices match, so it usually meets the face at many different sites. The work of adhesion is the work to part them, or twice the metal's surface energy if that is less. The contact angle follows from it by the Young–Dupré equation.", "method": "r²SCAN+rVV10 with PAW at 450 eV, in the DFT code. The learned potential PET-MAD searched for the face's reconstruction and the film's placing, and DFT relaxed the lowest that it found, with the ceramic's lower half held and the film's outer layers rigid. There is no dipole correction. Each material's crystal and surface energy, and an insulator's band edges, were calculated once beforehand, and aren't among this design's timed runs.", "check_against_measurements": {"summary": "The work of adhesion was compared with published wetting, mostly read at second hand (Samsonov 1980, Xiao 1996, Nicholas 1998, Frage 2002, and others). Nearly all is of liquid drops, whose works were divided by 0.78, the median ratio of the liquids' measured tensions to the calculated surface energies. Only six pairs on these crystals were scored, too few for a verdict. Changes between Ag, Cu, Co and Ni on TiN were 0.89 J/m² off, against 1.68 for predicting none. The one change of substrate was 2.7 J/m² off, against a single doubtful angle for Co on ZrN, so the least change is supported only for a change of metal. On TiN and TiC, Ag, Cu, Co and Sn came out 0.5 to 1.2 J/m² too high. Pairs that reacted in the laboratory or were disputed were left out, though some are allowed here, such as Co on TiC. The angle was not scored, and the height is unchecked. Those six are all on the rock salt structure. Two that were found later, Cu on Mo₂C and Ag on Ti₂SnC, were missed by 0.1 and 0.2 J/m². The second was calculated to wet fully, so its value is just twice silver's surface energy. The other structures are unchecked, as are films of Sb, Bi and compounds.", "properties": {"work of adhesion": {"bar": "missed, with an error in a change of 1.30 J/m² where at most 0.45 was allowed, on 4 independent changes where 8 were needed", "least_change_taken_as_resolved": "1.5 J/m²"}}}, "work_of_adhesion_J_per_m2": 3.23, "work_to_part_J_per_m2": 3.23, "work_to_part_before_sides_relax_J_per_m2": 5.81, "work_to_part_by_PET_MAD_J_per_m2": 2.33, "given_back_as_sides_relax_J_per_m2": {"film": 0.36, "ceramic": 2.22}, "contact_angle_degrees": 95, "metal_surface_energy_J_per_m2": 3.55, "ceramic_surface_energy_mean_of_both_faces_J_per_m2": 1.33, "first_layer_above_highest_ceramic_atom_angstrom": 1.88, "first_layer_to_nearest_ceramic_atom": {"Ir–V": {"least_angstrom": 2.27, "mean_angstrom": 2.5, "film_atoms": 9, "film_atoms_near_the_least": 7, "near_means_within_angstrom": 0.35}, "Ir–N": {"least_angstrom": 2.09, "mean_angstrom": 2.75, "film_atoms": 9, "film_atoms_near_the_least": 2, "near_means_within_angstrom": 0.35}}, "in_the_top_angstrom_of_a_cell_of_the_bare_face": "1 N and 1 V", "area_angstrom2": 67.0, "film_principal_strains": [0.0063, 0.0063], "angle_as_laid_between_film_shortest_in_plane_bond_and_face_shortest_repeat_degrees": 45.0, "k_mesh": [3, 3, 1], "structure_relaxed_by_PET_MAD": {"cell_angstrom": [[5.788, 5.788, 0.0], [-5.788, 5.788, 0.0], [0.0, 0.0, 25.506]], "elements": ["V", "V", "V", "V", "V", "V", "V", "V", "N", "N", "N", "N", "N", "N", "N", "N", "V", "V", "V", "V", "V", "V", "V", "V", "N", "N", "N", "N", "N", "N", "N", "N", "V", "V", "V", "V", "V", "V", "V", "V", "N", "N", "N", "N", "N", "N", "N", "N", "V", "V", "V", "V", "V", "V", "V", "V", "N", "N", "N", "N", "N", "N", "N", "N", "Ir", "Ir", "Ir", "Ir", "Ir", "Ir", "Ir", "Ir", "Ir", "Ir", "Ir", "Ir", "Ir", "Ir", "Ir", "Ir", "Ir", "Ir", "Ir", "Ir", "Ir", "Ir", "Ir", "Ir", "Ir", "Ir", "Ir", "Ir", "Ir", "Ir", "Ir", "Ir", "Ir", "Ir", "Ir", "Ir"], "positions_angstrom": [[-1.433, 4.339, 5.735], [-1.433, 7.233, 5.735], [-4.327, 7.233, 5.735], [1.461, 4.339, 5.735], [1.461, 7.233, 5.735], [-4.327, 4.339, 5.735], [-1.433, 10.127, 5.735], [-1.433, 1.445, 5.735], [-2.883, 5.787, 5.5], [-2.883, 8.681, 5.5], [0.011, 2.893, 5.5], [0.011, 5.787, 5.5], [0.011, 8.681, 5.5], [-5.777, 5.787, 5.5], [2.905, 5.787, 5.5], [-2.883, 2.893, 5.5], [-2.894, 2.894, 7.63], [-2.894, 5.788, 7.63], [0.0, 0.0, 7.63], [0.0, 2.894, 7.63], [-0.0, 5.788, 7.63], [0.0, 8.682, 7.63], [2.894, 2.894, 7.63], [2.894, 5.788, 7.63], [-1.447, 4.341, 7.63], [-1.447, 7.235, 7.63], [1.447, 1.447, 7.63], [1.447, 4.341, 7.63], [1.447, 7.235, 7.63], [-4.341, 4.341, 7.63], [4.341, 4.341, 7.63], [-1.447, 1.447, 7.63], [-1.527, 4.382, 9.968], [-1.329, 7.176, 9.664], [1.391, 1.509, 9.69], [1.473, 4.246, 9.615], [1.349, 7.253, 9.66], [-4.293, 4.301, 9.868], [4.338, 4.428, 9.732], [-1.361, 1.385, 9.709], [-2.895, 5.799, 9.747], [2.929, 2.89, 9.751], [-0.03, 2.931, 9.748], [0.02, 5.726, 9.727], [0.001, 8.709, 9.695], [0.042, -0.015, 9.679], [2.883, 5.79, 9.734], [-2.875, 2.884, 9.744], [-3.011, 2.846, 11.83], [-2.924, 5.941, 12.096], [-0.013, 0.035, 12.318], [0.042, 2.802, 12.078], [0.067, 5.854, 12.057], [-0.004, 8.657, 12.273], [2.977, 2.917, 11.919], [2.955, 5.794, 12.077], [-1.442, 4.367, 11.87], [-1.4, 7.237, 11.64], [1.446, 1.476, 11.67], [1.463, 4.343, 11.856], [1.444, 7.222, 11.668], [-4.391, 4.371, 11.712], [4.381, 4.367, 11.675], [-1.425, 1.44, 11.658], [1.867, 11.851, 14.331], [3.804, 9.94, 13.858], [-0.045, 13.752, 14.318], [-0.05, 9.975, 14.38], [1.886, 8.091, 14.286], [-1.968, 11.869, 14.315], [3.798, 13.843, 14.246], [5.74, 11.968, 14.317], [1.893, 15.739, 13.904], [1.874, 13.83, 16.167], [3.813, 11.888, 16.181], [5.744, 9.973, 16.114], [-0.052, 11.899, 16.27], [1.92, 9.955, 16.176], [3.823, 8.051, 16.172], [-2.017, 9.957, 16.167], [-0.056, 8.033, 16.236], [1.878, 6.11, 16.163], [1.88, 11.894, 18.088], [3.81, 9.964, 18.088], [-0.049, 13.823, 18.088], [-0.049, 9.964, 18.088], [1.88, 8.035, 18.088], [-1.978, 11.894, 18.088], [3.81, 13.823, 18.088], [5.739, 11.894, 18.088], [1.88, 15.752, 18.088], [1.88, 13.823, 20.006], [3.81, 11.894, 20.006], [5.739, 9.964, 20.006], [-0.049, 11.894, 20.006], [1.88, 9.964, 20.006], [3.81, 8.035, 20.006], [-1.978, 9.964, 20.006], [-0.049, 8.035, 20.006], [1.88, 6.106, 20.006]]}, "structure_relaxed_by_DFT": {"cell_angstrom": [[5.788, 5.788, 0.0], [-5.788, 5.788, 0.0], [0.0, 0.0, 25.506]], "elements": ["V", "V", "V", "V", "V", "V", "V", "V", "N", "N", "N", "N", "N", "N", "N", "N", "V", "V", "V", "V", "V", "V", "V", "V", "N", "N", "N", "N", "N", "N", "N", "N", "V", "V", "V", "V", "V", "V", "V", "V", "N", "N", "N", "N", "N", "N", "N", "N", "V", "V", "V", "V", "V", "V", "V", "V", "N", "N", "N", "N", "N", "N", "N", "N", "Ir", "Ir", "Ir", "Ir", "Ir", "Ir", "Ir", "Ir", "Ir", "Ir", "Ir", "Ir", "Ir", "Ir", "Ir", "Ir", "Ir", "Ir", "Ir", "Ir", "Ir", "Ir", "Ir", "Ir", "Ir", "Ir", "Ir", "Ir", "Ir", "Ir", "Ir", "Ir", "Ir", "Ir", "Ir", "Ir"], "positions_angstrom": [[-1.433, 4.339, 5.735], [-1.433, 7.233, 5.735], [-4.327, 7.233, 5.735], [1.461, 4.339, 5.735], [1.461, 7.233, 5.735], [-4.327, 4.339, 5.735], [-1.433, 10.127, 5.735], [-1.433, 1.445, 5.735], [-2.883, 5.787, 5.5], [-2.883, 8.681, 5.5], [0.011, 2.893, 5.5], [0.011, 5.787, 5.5], [0.011, 8.681, 5.5], [-5.777, 5.787, 5.5], [2.905, 5.787, 5.5], [-2.883, 2.893, 5.5], [-2.894, 2.894, 7.63], [-2.894, 5.788, 7.63], [0.0, 0.0, 7.63], [0.0, 2.894, 7.63], [0.0, 5.788, 7.63], [0.0, 8.682, 7.63], [2.894, 2.894, 7.63], [2.894, 5.788, 7.63], [-1.447, 4.341, 7.63], [-1.447, 7.235, 7.63], [1.447, 1.447, 7.63], [1.447, 4.341, 7.63], [1.447, 7.235, 7.63], [-4.341, 4.341, 7.63], [4.341, 4.341, 7.63], [-1.447, 1.447, 7.63], [-1.552, 4.387, 9.952], [-1.35, 7.215, 9.663], [1.415, 1.432, 9.672], [1.394, 4.277, 9.636], [1.441, 7.237, 9.678], [-4.34, 4.255, 9.773], [4.314, 4.414, 9.716], [-1.364, 1.47, 9.708], [-2.899, 5.794, 9.752], [2.895, 2.903, 9.732], [-0.021, 2.928, 9.727], [-0.01, 5.744, 9.708], [-0.008, 8.693, 9.719], [0.011, -0.012, 9.69], [2.879, 5.79, 9.735], [-2.863, 2.888, 9.7], [-3.017, 2.913, 11.737], [-2.96, 5.905, 12.006], [-0.001, 0.016, 12.291], [0.037, 2.754, 12.028], [0.054, 5.873, 12.006], [-0.015, 8.629, 12.24], [2.967, 2.938, 11.85], [2.951, 5.801, 12.016], [-1.46, 4.326, 11.902], [-1.406, 7.229, 11.61], [1.424, 1.455, 11.635], [1.45, 4.347, 11.843], [1.414, 7.231, 11.633], [-4.415, 4.37, 11.671], [4.382, 4.368, 11.651], [-1.411, 1.429, 11.631], [1.871, 11.891, 14.262], [3.814, 10.019, 13.922], [-0.017, 13.787, 14.248], [-0.023, 10.005, 14.305], [1.886, 8.105, 14.208], [-1.924, 11.896, 14.254], [3.842, 13.883, 14.18], [5.772, 11.991, 14.246], [1.948, 15.79, 13.887], [1.898, 13.853, 16.076], [3.846, 11.921, 16.074], [5.765, 10.001, 16.051], [-0.027, 11.934, 16.169], [1.936, 9.984, 16.081], [3.846, 8.073, 16.068], [-1.981, 9.985, 16.081], [-0.026, 8.06, 16.135], [1.898, 6.14, 16.073], [1.906, 11.922, 17.992], [3.835, 9.993, 17.992], [-0.024, 13.852, 17.992], [-0.024, 9.993, 17.992], [1.906, 8.064, 17.992], [-1.953, 11.922, 17.992], [3.835, 13.852, 17.992], [5.764, 11.922, 17.992], [1.906, 15.781, 17.992], [1.906, 13.852, 19.909], [3.835, 11.922, 19.909], [5.764, 9.993, 19.909], [-0.024, 11.922, 19.909], [1.906, 9.993, 19.909], [3.835, 8.064, 19.909], [-1.953, 9.993, 19.909], [-0.024, 8.064, 19.909], [1.906, 6.134, 19.909]]}, "notes_on_the_results": {"warnings": ["The ceramic's top, from which the height is taken, is at its highest V, and 0.32 Å above the bare face's. Of the atoms in its outer 1 Å, 8 of 8 V have risen by 0.10 to 0.65 Å and 6 of 8 N have sunk by 0.16 to 0.32 Å. The rest have kept their heights within 0.1 Å.", "The ceramic itself would cleave for less than the work of adhesion, at 2.65 J/m²."]}, "run_times": ["search of a film's placings with PET-MAD (100 atoms): 68 s on 16 vCPUs (Intel Xeon).", "r²SCAN+rVV10 relaxation of a slab, 6 runs (36 to 100 atoms): 34 to 863 s each on 16 vCPUs (AMD EPYC, Intel Xeon)."]}